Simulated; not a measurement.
{"material": "amorphous Hf₀.₅La₀.₅O₁.₂₇N₀.₃₂ on In₂AsP", "family": "amorphous insulators on silicon, germanium and other cubic channels", "design": {"channel": "In2AsP", "host": "La", "guest": "Hf", "share": 0.5, "nitrogen": 0.2}, "what": "one periodic stack of amorphous Hf₀.₅La₀.₅O₁.₂₇N₀.₃₂ and In₂AsP(001), with two interfaces", "formula": "Hf27In48La27As20N19O78P20", "method": "A stack is periodic, with two abrupt interfaces on In₂AsP(001), and has no native oxide, interlayer, hydrogen or fixed charge. Both of the channel's faces end in In. The insulator has just enough extra anions to take the electrons of the faces' cut bonds. The channel is an unstrained, ordered cell of eight atoms, and not a random alloy. The insulator was melted and quenched between the faces by the learned potential PET-MAD, with every mass set to 25 u, under restraints that keep the channel whole, its back bonds free of anions, the anions apart and the film unpolarised. Then r²SCAN relaxed it for up to about eight steps at one k-point, with the channel's inner planes held, and lined up the two sides by the potentials at their atoms. The insulator's edges are medians over 6 cells of the glass alone, which PET-MAD quenched and r²SCAN relaxed. They are from PBE0 with 1/ε∞ of exact exchange, in one snapshot of PET-MAD's zero-point and 300 K vibrations. The channel's edges are HSE06's at r²SCAN's lattice, with the valence edge raised as spin–orbit coupling raises r²SCAN's. The code is our DFT code, but for the channel's lattice and spin–orbit shift and the glass's ε∞, which are VASP's.", "check_against_measurements": {"summary": "This method failed its check, against internal photoemission from one group on 12 channels and photoemission from seven groups on silicon. Between channels, a change in the insulator's conduction edge over the channel's valence edge was 0.68 eV off (root mean square), where 0.5 was allowed and predicting no change gives 0.70. A change of insulator was 0.69 eV off for electrons, against 0.64, and 0.87 for holes, against 0.92. Without silica, both were about twice as far off as predicting no change. Against internal photoemission, the conduction edges of insulators other than silica lay 0.5 eV too low on silicon, on average, and 0.5 eV too high on germanium. Barriers for holes were 0.7 eV too high on average, and Al₂O₃'s and HfO₂'s on silicon 0.9 to 2.3 eV too high. Nine of the alloy channels weren't compared, SiGe among them. The channel's gap, which the barrier for electrons subtracts, is unchecked, as are the density, the permittivity and the bonds.", "properties": {}}, "caveats": ["The potential feels no long-range field, and it sets where the ions near the interface end up, and so the interface's dipole. Melting eight pairs again in r²SCAN moved their mean barriers by up to 0.7 eV, and the standard errors leave that out.", "A stack has a gap if r²SCAN gives it over 0.3 eV at its one k-point. The others are averaged in, and the mean is unsound if they are the majority.", "By our own rule, a cell is partly crystallised if its cations' strongest Bragg peak is over half a perfect crystal's. Glassy ones have 0.15 to 0.4 of it, and some lie between.", "The hybrid's gaps of these glasses can miss those of real films by about 2 eV either way. Silica's is 9.9 eV against a measured 8.9 (Afanas'ev and Stesmans, 2000)."], "this_stack": {"electron_barrier_ev": 2.216, "hole_barrier_ev": 1.468, "r2scan_gap_at_one_k_point_ev": 1.128}, "mean_of_all_stacks": {"electron_barrier_ev": 2.734, "hole_barrier_ev": 0.947, "percent_with_a_gap": 100.0}, "partly_crystallised": false, "strongest_bragg_peak_of_the_cations": 0.345, "mean_atom_of_the_channel_faces": {"bonds_to_insulator_anions": 2.0, "bonds_to_insulator_cations": 0.0, "bonds_along_the_face": 0.125, "share_with_under_four_bonds": 0.062}, "largest_force_left_ev_angstrom": 1.857, "quench_ps": 13.8, "structure_from_learned_potential": {"lattice_angstrom": [[12.012, 0.0, 0.0], [0.0, 12.012, 0.0], [0.0, 0.0, 33.442]], "sites_fractional": [["In", 0.0149, 0.9999, 0.456], ["In", 0.224, 0.2275, 0.4429], ["In", 0.9864, 0.4751, 0.4386], ["In", 0.1634, 0.6916, 0.4408], ["In", 0.5552, 0.0441, 0.462], ["In", 0.7696, 0.2768, 0.4499], ["In", 0.5619, 0.5369, 0.4588], ["In", 0.7794, 0.7321, 0.4402], ["P", 0.1311, 0.3718, 0.3981], ["As", 0.3899, 0.1202, 0.4076], ["P", 0.1327, 0.8835, 0.4049], ["As", 0.3849, 0.6313, 0.4148], ["P", 0.625, 0.3825, 0.4071], ["As", 0.8762, 0.1198, 0.4085], ["P", 0.6342, 0.8779, 0.411], ["As", 0.8886, 0.6139, 0.3911], ["In", 0.9991, 0.2426, 0.3593], ["In", 0.255, 0.0044, 0.3598], ["In", 0.0153, 0.7646, 0.3569], ["In", 0.2613, 0.5096, 0.3611], ["In", 0.5046, 0.2531, 0.3607], ["In", 0.7461, 1.0, 0.3615], ["In", 0.5048, 0.7548, 0.3641], ["In", 0.7375, 0.4931, 0.3566], ["P", 0.125, 0.125, 0.3143], ["As", 0.375, 0.375, 0.3143], ["P", 0.125, 0.625, 0.3143], ["As", 0.375, 0.875, 0.3143], ["P", 0.625, 0.125, 0.3143], ["As", 0.875, 0.375, 0.3143], ["P", 0.625, 0.625, 0.3143], ["As", 0.875, 0.875, 0.3143], ["In", 0.004, 0.0, 0.2694], ["In", 0.246, 0.25, 0.2694], ["In", 0.004, 0.5, 0.2694], ["In", 0.246, 0.75, 0.2694], ["In", 0.504, 0.0, 0.2694], ["In", 0.746, 0.25, 0.2694], ["In", 0.504, 0.5, 0.2694], ["In", 0.746, 0.75, 0.2694], ["P", 0.125, 0.375, 0.2245], ["As", 0.375, 0.125, 0.2245], ["P", 0.125, 0.875, 0.2245], ["As", 0.375, 0.625, 0.2245], ["P", 0.625, 0.375, 0.2245], ["As", 0.875, 0.125, 0.2245], ["P", 0.625, 0.875, 0.2245], ["As", 0.875, 0.625, 0.2245], ["In", 0.004, 0.25, 0.1796], ["In", 0.246, 0.0, 0.1796], ["In", 0.004, 0.75, 0.1796], ["In", 0.246, 0.5, 0.1796], ["In", 0.504, 0.25, 0.1796], ["In", 0.746, 0.0, 0.1796], ["In", 0.504, 0.75, 0.1796], ["In", 0.746, 0.5, 0.1796], ["P", 0.125, 0.125, 0.1347], ["As", 0.375, 0.375, 0.1347], ["P", 0.125, 0.625, 0.1347], ["As", 0.375, 0.875, 0.1347], ["P", 0.625, 0.125, 0.1347], ["As", 0.875, 0.375, 0.1347], ["P", 0.625, 0.625, 0.1347], ["As", 0.875, 0.875, 0.1347], ["In", 0.9957, 0.0101, 0.0899], ["In", 0.244, 0.2529, 0.0909], ["In", 0.0084, 0.4958, 0.0898], ["In", 0.2486, 0.7464, 0.0903], ["In", 0.497, 0.0092, 0.0928], ["In", 0.7414, 0.256, 0.0854], ["In", 0.5041, 0.5001, 0.0865], ["In", 0.7523, 0.7423, 0.0927], ["P", 0.1286, 0.3747, 0.0422], ["As", 0.3749, 0.1336, 0.0449], ["P", 0.1233, 0.8771, 0.0485], ["As", 0.3742, 0.6287, 0.0399], ["P", 0.6194, 0.3823, 0.0314], ["As", 0.8787, 0.1408, 0.0381], ["P", 0.6319, 0.8838, 0.0573], ["As", 0.8735, 0.6146, 0.0446], ["In", 0.0315, 0.2492, 0.9898], ["In", 0.214, 0.0306, 0.0084], ["In", 0.992, 0.7589, 0.0066], ["In", 0.2626, 0.4786, 0.9957], ["In", 0.4695, 0.2649, 0.9899], ["In", 0.763, 0.9767, 0.0087], ["In", 0.515, 0.781, 0.0087], ["In", 0.7243, 0.5458, 0.9905], ["La", 0.9826, 0.2981, 0.8787], ["O", 0.8463, 0.8459, 0.8954], ["O", 0.2973, 0.8597, 0.6793], ["Hf", 0.1153, 0.3545, 0.6912], ["Hf", 0.5027, 0.7174, 0.8643], ["O", 0.9309, 0.4202, 0.5645], ["Hf", 0.9027, 0.319, 0.7621], ["Hf", 0.6164, 0.9474, 0.7141], ["N", 0.7087, 0.8717, 0.6718], ["Hf", 0.1393, 0.8614, 0.5859], ["O", 0.4188, 0.0967, 0.5009], ["La", 0.6564, 0.7758, 0.5279], ["N", 0.1178, 0.8357, 0.7403], ["O", 0.8309, 0.8689, 0.5292], ["Hf", 0.8033, 0.6399, 0.7707], ["La", 0.422, 0.9481, 0.5442], ["O", 0.2253, 0.4242, 0.6504], ["N", 0.355, 0.7571, 0.8879], ["La", 0.4339, 0.2863, 0.508], ["O", 0.9101, 0.9355, 0.7971], ["O", 0.0891, 0.1546, 0.471], ["O", 0.3921, 0.2177, 0.796], ["O", 0.2246, 0.2682, 0.7319], ["Hf", 0.0075, 0.0379, 0.8292], ["N", 0.3361, 0.1383, 0.6478], ["La", 0.7389, 0.6828, 0.6452], ["N", 0.0622, 0.7446, 0.9496], ["N", 0.117, 0.1107, 0.9655], ["Hf", 0.6851, 0.1765, 0.756], ["La", 0.3423, 0.4651, 0.8941], ["La", 0.697, 0.4907, 0.8655], ["O", 0.6563, 0.0855, 0.8076], ["N", 0.0511, 0.0147, 0.6012], ["N", 0.9516, 0.6861, 0.7974], ["Hf", 0.2672, 0.8854, 0.8628], ["La", 0.6057, 0.4547, 0.7013], ["O", 0.1517, 0.7536, 0.5361], ["O", 0.4458, 0.7536, 0.5321], ["La", 0.5598, 0.4847, 0.5813], ["N", 0.8635, 0.4861, 0.7644], ["O", 0.5961, 0.947, 0.5116], ["O", 0.2166, 0.5546, 0.9406], ["La", 0.2028, 0.2615, 0.8086], ["La", 0.4031, 0.2109, 0.7168], ["Hf", 0.8377, 0.4116, 0.6182], ["Hf", 0.3313, 0.577, 0.7771], ["O", 0.7602, 0.5496, 0.5835], ["O", 0.4408, 0.1502, 0.9449], ["O", 0.6423, 0.6258, 0.7401], ["N", 0.5558, 0.5874, 0.6451], ["O", 0.3685, 0.3807, 0.9609], ["O", 0.9315, 0.6236, 0.5239], ["O", 0.3359, 0.4446, 0.82], ["La", 0.8827, 0.8871, 0.7285], ["O", 0.2344, 0.3153, 0.8792], ["O", 0.931, 0.8122, 0.4575], ["O", 0.8007, 0.6044, 0.9352], ["O", 0.8624, 0.6849, 0.7158], ["Hf", 0.7441, 0.7825, 0.9379], ["La", 0.2641, 0.7564, 0.9526], ["O", 0.7032, 0.8465, 0.763], ["Hf", 0.1802, 0.122, 0.6128], ["La", 0.7145, 0.1818, 0.5532], ["Hf", 0.9183, 0.5208, 0.6957], ["O", 0.1073, 0.1888, 0.6604], ["O", 0.6478, 0.0738, 0.884], ["O", 0.6195, 0.7956, 0.8976], ["Hf", 0.478, 0.3576, 0.7992], ["O", 0.8669, 0.8591, 0.9791], ["Hf", 0.2733, 0.401, 0.5947], ["N", 0.7083, 0.6111, 0.484], ["O", 0.0015, 0.506, 0.8603], ["O", 0.4513, 0.6541, 0.8063], ["O", 0.4844, 0.8505, 0.7406], ["La", 0.46, 0.023, 0.8019], ["Hf", 0.3008, 0.8543, 0.7431], ["La", 0.4015, 0.6829, 0.6429], ["O", 0.677, 0.7984, 0.5936], ["O", 0.6894, 0.3794, 0.5364], ["N", 0.2749, 0.9718, 0.5937], ["O", 0.1705, 0.6184, 0.7985], ["O", 0.3706, 0.5526, 0.5897], ["N", 0.0742, 0.4923, 0.7275], ["La", 0.0477, 0.2808, 0.5245], ["O", 0.5214, 0.295, 0.667], ["Hf", 0.9182, 0.9892, 0.5649], ["Hf", 0.812, 0.4929, 0.5235], ["O", 0.6395, 0.6932, 0.9792], ["O", 0.5246, 0.5604, 0.8836], ["La", 0.8891, 0.172, 0.6685], ["N", 0.4274, 0.3197, 0.5806], ["Hf", 0.7102, 0.2016, 0.853], ["O", 0.2553, 0.318, 0.4944], ["O", 0.1774, 0.4878, 0.5576], ["O", 0.7621, 0.2685, 0.6159], ["La", 0.3188, 0.621, 0.5256], ["La", 0.1311, 0.0772, 0.7201], ["Hf", 0.3744, 0.9664, 0.6448], ["O", 0.0893, 0.8917, 0.8485], ["O", 0.533, 0.0173, 0.6662], ["O", 0.7503, 0.0516, 0.7227], ["O", 0.3623, 0.0207, 0.8657], ["N", 0.7696, 0.4928, 0.6671], ["O", 0.0038, 0.3653, 0.9438], ["O", 0.9705, 0.0143, 0.6934], ["O", 0.5412, 0.0871, 0.7419], ["O", 0.0031, 0.2414, 0.7243], ["O", 0.6453, 0.1865, 0.4821], ["La", 0.0364, 0.5991, 0.5852], ["La", 0.0095, 0.9207, 0.9251], ["O", 0.6878, 0.6602, 0.8187], ["O", 0.7835, 0.2758, 0.72], ["La", 0.0084, 0.5637, 0.9262], ["O", 0.0357, 0.9491, 0.5167], ["O", 0.2052, 0.9233, 0.9192], ["O", 0.4092, 0.8744, 0.974], ["O", 0.778, 0.0237, 0.5984], ["O", 0.9772, 0.8063, 0.5798], ["N", 0.2756, 0.8365, 0.8033], ["Hf", 0.5744, 0.7402, 0.7751], ["N", 0.9676, 0.3829, 0.6573], ["O", 0.4297, 0.4662, 0.7505], ["O", 0.1059, 0.1339, 0.8669], ["O", 0.0259, 0.35, 0.8053], ["O", 0.5472, 0.8507, 0.8251], ["Hf", 0.9713, 0.7867, 0.5151], ["O", 0.7966, 0.3265, 0.8823], ["O", 0.6686, 0.927, 0.96], ["O", 0.5723, 0.3041, 0.7525], ["O", 0.9, 0.1426, 0.5398], ["O", 0.1814, 0.2572, 0.5785], ["O", 0.3118, 0.6752, 0.7274], ["O", 0.8759, 0.1052, 0.8578], ["O", 0.9783, 0.6258, 0.6525], ["N", 0.891, 0.3846, 0.4802], ["O", 0.4753, 0.8606, 0.6154], ["Hf", 0.6426, 0.9399, 0.6215], ["Hf", 0.0231, 0.5298, 0.7982], ["La", 0.2563, 0.1487, 0.9134], ["La", 0.5167, 0.9841, 0.9235], ["La", 0.7435, 0.9158, 0.8395], ["O", 0.1769, 0.7329, 0.6222], ["O", 0.7988, 0.2403, 0.7985], ["O", 0.3177, 0.0225, 0.7439], ["O", 0.0882, 0.1118, 0.7865], ["Hf", 0.0998, 0.7824, 0.7973], ["N", 0.5938, 0.3361, 0.8425], ["Hf", 0.4736, 0.204, 0.6214], ["O", 0.5521, 0.0835, 0.5891], ["O", 0.4696, 0.4919, 0.5105], ["La", 0.1312, 0.6896, 0.6909]]}, "structure_after_r2scan": {"lattice_angstrom": [[12.012, 0.0, 0.0], [0.0, 12.012, 0.0], [0.0, 0.0, 33.442]], "sites_fractional": [["In", 0.0115, 0.9911, 0.4558], ["In", 0.218, 0.2236, 0.4427], ["In", 0.9915, 0.4797, 0.4408], ["In", 0.1675, 0.6871, 0.4414], ["In", 0.5481, 0.0486, 0.4623], ["In", 0.7698, 0.2761, 0.4481], ["In", 0.5563, 0.538, 0.4589], ["In", 0.7764, 0.731, 0.4389], ["P", 0.1285, 0.37, 0.3981], ["As", 0.3867, 0.1199, 0.4078], ["P", 0.1349, 0.8789, 0.4053], ["As", 0.3838, 0.6295, 0.4141], ["P", 0.6227, 0.383, 0.407], ["As", 0.8761, 0.117, 0.4084], ["P", 0.6305, 0.8779, 0.4117], ["As", 0.8887, 0.6112, 0.3914], ["In", 0.9972, 0.2416, 0.3595], ["In", 0.2537, 0.0027, 0.3601], ["In", 0.014, 0.7628, 0.3579], ["In", 0.259, 0.5071, 0.3614], ["In", 0.5032, 0.2519, 0.3611], ["In", 0.7449, 0.999, 0.3619], ["In", 0.5041, 0.7543, 0.3642], ["In", 0.737, 0.4928, 0.357], ["P", 0.125, 0.125, 0.3143], ["As", 0.375, 0.375, 0.3143], ["P", 0.125, 0.625, 0.3143], ["As", 0.375, 0.875, 0.3143], ["P", 0.625, 0.125, 0.3143], ["As", 0.875, 0.375, 0.3143], ["P", 0.625, 0.625, 0.3143], ["As", 0.875, 0.875, 0.3143], ["In", 0.004, 0.0, 0.2694], ["In", 0.246, 0.25, 0.2694], ["In", 0.004, 0.5, 0.2694], ["In", 0.246, 0.75, 0.2694], ["In", 0.504, 0.0, 0.2694], ["In", 0.746, 0.25, 0.2694], ["In", 0.504, 0.5, 0.2694], ["In", 0.746, 0.75, 0.2694], ["P", 0.125, 0.375, 0.2245], ["As", 0.375, 0.125, 0.2245], ["P", 0.125, 0.875, 0.2245], ["As", 0.375, 0.625, 0.2245], ["P", 0.625, 0.375, 0.2245], ["As", 0.875, 0.125, 0.2245], ["P", 0.625, 0.875, 0.2245], ["As", 0.875, 0.625, 0.2245], ["In", 0.004, 0.25, 0.1796], ["In", 0.246, 0.0, 0.1796], ["In", 0.004, 0.75, 0.1796], ["In", 0.246, 0.5, 0.1796], ["In", 0.504, 0.25, 0.1796], ["In", 0.746, 0.0, 0.1796], ["In", 0.504, 0.75, 0.1796], ["In", 0.746, 0.5, 0.1796], ["P", 0.125, 0.125, 0.1347], ["As", 0.375, 0.375, 0.1347], ["P", 0.125, 0.625, 0.1347], ["As", 0.375, 0.875, 0.1347], ["P", 0.625, 0.125, 0.1347], ["As", 0.875, 0.375, 0.1347], ["P", 0.625, 0.625, 0.1347], ["As", 0.875, 0.875, 0.1347], ["In", 0.9964, 0.0097, 0.0886], ["In", 0.244, 0.2518, 0.0906], ["In", 0.0071, 0.4963, 0.09], ["In", 0.2456, 0.7474, 0.0897], ["In", 0.4947, 0.0122, 0.094], ["In", 0.7417, 0.2546, 0.0848], ["In", 0.501, 0.501, 0.0859], ["In", 0.7536, 0.7401, 0.0931], ["P", 0.1243, 0.3709, 0.043], ["As", 0.3736, 0.1304, 0.0457], ["P", 0.1222, 0.8771, 0.0474], ["As", 0.372, 0.6315, 0.0391], ["P", 0.6129, 0.3776, 0.0317], ["As", 0.875, 0.136, 0.0365], ["P", 0.626, 0.8804, 0.0604], ["As", 0.8688, 0.6112, 0.0443], ["In", 0.0378, 0.2386, 0.9901], ["In", 0.2412, 0.0066, 0.0026], ["In", 0.9822, 0.7624, 0.0075], ["In", 0.2584, 0.4762, 0.9981], ["In", 0.4592, 0.2574, 0.9894], ["In", 0.7492, 0.9727, 0.01], ["In", 0.5071, 0.7957, 0.0079], ["In", 0.7096, 0.5447, 0.9939], ["La", 0.9755, 0.2946, 0.88], ["O", 0.8295, 0.8386, 0.897], ["O", 0.3096, 0.8189, 0.675], ["Hf", 0.0918, 0.3451, 0.6894], ["Hf", 0.4876, 0.7037, 0.8666], ["O", 0.9295, 0.4112, 0.5631], ["Hf", 0.876, 0.3127, 0.7618], ["Hf", 0.5996, 0.9332, 0.7136], ["N", 0.6889, 0.8574, 0.6696], ["Hf", 0.1238, 0.8595, 0.5835], ["O", 0.4135, 0.1076, 0.5015], ["La", 0.6411, 0.7836, 0.5235], ["N", 0.1088, 0.8093, 0.7327], ["O", 0.8206, 0.8606, 0.5263], ["Hf", 0.7777, 0.6348, 0.7689], ["La", 0.4075, 0.9598, 0.5448], ["O", 0.2014, 0.4275, 0.651], ["N", 0.337, 0.7415, 0.8883], ["La", 0.4196, 0.2961, 0.5081], ["O", 0.9504, 0.9141, 0.7865], ["O", 0.0886, 0.1431, 0.4714], ["O", 0.3669, 0.2023, 0.7968], ["O", 0.2019, 0.2668, 0.7305], ["Hf", 0.9972, 0.0251, 0.8295], ["N", 0.3225, 0.137, 0.6472], ["La", 0.7682, 0.6922, 0.6349], ["N", 0.0494, 0.7397, 0.9502], ["N", 0.1252, 0.1002, 0.9674], ["Hf", 0.6651, 0.1573, 0.757], ["La", 0.3221, 0.4536, 0.8963], ["La", 0.6794, 0.4754, 0.8664], ["O", 0.6291, 0.0716, 0.8095], ["N", 0.0363, 0.0123, 0.5993], ["N", 0.9289, 0.68, 0.7939], ["Hf", 0.2485, 0.8682, 0.8616], ["La", 0.6043, 0.4314, 0.7089], ["O", 0.1405, 0.7475, 0.5342], ["O", 0.4357, 0.7721, 0.5282], ["La", 0.567, 0.4739, 0.5815], ["N", 0.8325, 0.4777, 0.7599], ["O", 0.593, 0.9663, 0.5155], ["O", 0.2018, 0.5472, 0.9434], ["La", 0.1836, 0.2773, 0.803], ["La", 0.383, 0.2, 0.7165], ["Hf", 0.8245, 0.4024, 0.6124], ["Hf", 0.3158, 0.5637, 0.7798], ["O", 0.7718, 0.5554, 0.5777], ["O", 0.4243, 0.1442, 0.9441], ["O", 0.6112, 0.6073, 0.7439], ["N", 0.6063, 0.5665, 0.6476], ["O", 0.36, 0.3768, 0.9623], ["O", 0.9364, 0.6125, 0.5173], ["O", 0.3216, 0.4305, 0.8236], ["La", 0.8686, 0.8684, 0.7228], ["O", 0.1982, 0.3075, 0.8789], ["O", 0.9266, 0.8149, 0.4559], ["O", 0.7871, 0.6036, 0.9387], ["O", 0.8271, 0.6708, 0.7116], ["Hf", 0.7297, 0.7751, 0.9397], ["La", 0.2476, 0.7467, 0.953], ["O", 0.6931, 0.8225, 0.7642], ["Hf", 0.1652, 0.1202, 0.6131], ["La", 0.6963, 0.1666, 0.5496], ["Hf", 0.8999, 0.5144, 0.695], ["O", 0.0862, 0.183, 0.6606], ["O", 0.6398, 0.0609, 0.8875], ["O", 0.6041, 0.7888, 0.8994], ["Hf", 0.4594, 0.3387, 0.8018], ["O", 0.8514, 0.8572, 0.9798], ["Hf", 0.2684, 0.4007, 0.5977], ["N", 0.7041, 0.6116, 0.4833], ["O", 0.9792, 0.5057, 0.8621], ["O", 0.4317, 0.6436, 0.8097], ["O", 0.4712, 0.8411, 0.7421], ["La", 0.4323, 0.0047, 0.7996], ["Hf", 0.2808, 0.8362, 0.7384], ["La", 0.4514, 0.6853, 0.6461], ["O", 0.6511, 0.7899, 0.5912], ["O", 0.689, 0.3776, 0.5366], ["N", 0.2588, 0.9668, 0.5962], ["O", 0.1514, 0.6018, 0.7987], ["O", 0.3825, 0.5575, 0.5984], ["N", 0.0502, 0.4893, 0.7215], ["La", 0.036, 0.2689, 0.5236], ["O", 0.5072, 0.2874, 0.67], ["Hf", 0.9042, 0.983, 0.563], ["Hf", 0.8089, 0.4929, 0.5197], ["O", 0.6213, 0.6877, 0.981], ["O", 0.5075, 0.5475, 0.8866], ["La", 0.8657, 0.165, 0.6667], ["N", 0.4222, 0.3204, 0.5822], ["Hf", 0.6942, 0.1864, 0.853], ["O", 0.2417, 0.3162, 0.4945], ["O", 0.1871, 0.4939, 0.56], ["O", 0.7508, 0.2581, 0.6118], ["La", 0.3165, 0.6293, 0.532], ["La", 0.1029, 0.0706, 0.7229], ["Hf", 0.3562, 0.9573, 0.6471], ["O", 0.0727, 0.878, 0.851], ["O", 0.5181, 0.0069, 0.6666], ["O", 0.7339, 0.0315, 0.7253], ["O", 0.3463, 0.0028, 0.8653], ["N", 0.7195, 0.4917, 0.6538], ["O", 0.994, 0.3568, 0.9453], ["O", 0.9498, 0.0078, 0.6917], ["O", 0.5225, 0.0716, 0.7417], ["O", 0.98, 0.2355, 0.7254], ["O", 0.6429, 0.1887, 0.4794], ["La", 0.0293, 0.5938, 0.5821], ["La", 0.9994, 0.9203, 0.9246], ["O", 0.6688, 0.648, 0.821], ["O", 0.755, 0.2647, 0.7197], ["La", 0.9912, 0.5592, 0.929], ["O", 0.0307, 0.9401, 0.5178], ["O", 0.1947, 0.9144, 0.9195], ["O", 0.3779, 0.8883, 0.9795], ["O", 0.7643, 0.0119, 0.5973], ["O", 0.9601, 0.7962, 0.5781], ["N", 0.2529, 0.8415, 0.8], ["Hf", 0.5526, 0.7292, 0.7773], ["N", 0.9318, 0.3738, 0.6584], ["O", 0.411, 0.4466, 0.754], ["O", 0.0638, 0.1075, 0.8773], ["O", 0.997, 0.3501, 0.8049], ["O", 0.528, 0.8401, 0.827], ["Hf", 0.964, 0.7796, 0.513], ["O", 0.7848, 0.3079, 0.8815], ["O", 0.6391, 0.9119, 0.9655], ["O", 0.5531, 0.2848, 0.7557], ["O", 0.8845, 0.133, 0.5369], ["O", 0.1723, 0.2601, 0.5807], ["O", 0.3086, 0.6581, 0.7305], ["O", 0.8472, 0.0667, 0.849], ["O", 0.9618, 0.6161, 0.6507], ["N", 0.8912, 0.3804, 0.4791], ["O", 0.4596, 0.8614, 0.6139], ["Hf", 0.625, 0.9342, 0.6201], ["Hf", 0.0003, 0.5292, 0.8009], ["La", 0.2385, 0.1355, 0.9103], ["La", 0.5005, 0.9794, 0.9219], ["La", 0.7218, 0.9004, 0.8418], ["O", 0.1556, 0.7263, 0.6179], ["O", 0.7778, 0.227, 0.7982], ["O", 0.2972, 0.0044, 0.7289], ["O", 0.0855, 0.1142, 0.792], ["Hf", 0.072, 0.7857, 0.7918], ["N", 0.5775, 0.3206, 0.8446], ["Hf", 0.4623, 0.2013, 0.6227], ["O", 0.5391, 0.0806, 0.5907], ["O", 0.467, 0.4997, 0.5127], ["La", 0.1409, 0.6553, 0.6842]]}, "definitions": "The barrier for holes is the channel's valence edge less the insulator's, and that for electrons is the insulator's conduction edge less the channel's. By our own rule, the glass's valence edge passes over one filled level for every 20 anions, which in oxides usually puts it 0.2 to 0.7 eV under the highest, and with nitrogen can put it further. Its conduction edge passes over up to as many empty levels that are spread over fewer than ten atoms.", "run_times": ["r²SCAN and HSE06 on the channel's crystal in our DFT code (8 atoms): 118 s on 16 vCPUs (AMD EPYC).", "melt, quench and vibrations of the glass with PET-MAD, 6 runs (98 atoms): 749 to 2,158 s each on 4 vCPUs (AMD EPYC, Intel Xeon).", "r²SCAN relaxation of the glass in our DFT code, 6 runs (98 atoms): 384 to 1,051 s each on 16 vCPUs (AMD EPYC, Intel Xeon).", "levels of the glass in our DFT code, once with HSE06 and twice with dielectric-dependent PBE0, 6 runs (98 atoms): 467 to 2,624 s each on 16 vCPUs (AMD EPYC, Intel Xeon).", "melt and quench of the insulator on the channel with PET-MAD, 10 runs (239 atoms): 798 to 1,563 s each on 16 vCPUs (AMD EPYC, Intel Xeon).", "r²SCAN relaxation of the stack in our DFT code, 10 runs (239 atoms): 393 to 799 s each on 16 vCPUs (AMD EPYC, Intel Xeon)."]}